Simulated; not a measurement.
{"material": "amorphous Si₈₅Al₉Sr₆ oxide", "nominal_atomic_percent": {"Al": 3.11, "O": 65.46, "Si": 29.36, "Sr": 2.07}, "how_its_cells_were_made": "The learned potential PET-MAD-S 1.6 cooled 6 melts of about 100 atoms (starting temperature 4400 to 4500 K) at 96 to 99 K/ps, with its pressure corrected to DFT's, to 45% of their starting temperature, and then to 300 K in a few ps. VASP, in r²SCAN+rVV10 without spin, then relaxed each glass's atoms and volume at 0 K. Springs kept the hot anions from pairing. So fast a quench leaves more disorder than a real glass has, and the composition may really crystallise or unmix.", "cell": "Number 5 of 6. One cell's values scatter about the glass's.", "atoms_in_the_cell": {"Al": 4, "O": 66, "Si": 29, "Sr": 2}, "structure": {"method": "A learned potential's quench, last relaxed in r²SCAN+rVV10 by our DFT code.", "cubic_cell_side_angstrom": 11.229, "positions_angstrom": {"Al": [[9.46, 8.53, 10.58], [4.93, 5.23, 4.03], [6.76, 0.46, 3.44], [0.45, 7.54, 8.12]], "O": [[4.43, 8.51, 1.93], [5.09, 3.75, 3.19], [9.83, 5.23, 8.93], [2.68, 7.59, 10.61], [6.47, 5.18, 10.64], [1.29, 6.05, 8.22], [8.58, 7.49, 7.45], [4.84, 5.19, 8.37], [1.63, 10.61, 5.03], [0.71, 1.36, 3.52], [0.08, 8.03, 6.41], [1.42, 2.6, 0.24], [8.65, 9.95, 10.08], [7.6, 0.96, 2.02], [3.88, 9.44, 5.95], [10.29, 7.68, 9.22], [5.21, 4.86, 5.72], [3.73, 6.85, 6.58], [8.19, 3.41, 1.74], [5.35, 1.34, 4.12], [6.12, 10.08, 3.26], [3.09, 10.17, 10.17], [8.22, 2.18, 10.74], [2.26, 8.2, 4.3], [10.04, 5.86, 5.49], [8.22, 7.16, 10.21], [9.71, 10.99, 7.87], [2.79, 4.44, 6.79], [7.3, 9.83, 7.76], [10.0, 8.58, 1.03], [3.88, 1.4, 10.54], [2.06, 3.58, 9.09], [3.76, 0.39, 7.99], [10.36, 8.01, 3.75], [7.75, 0.32, 4.9], [3.25, 5.73, 3.88], [4.21, 8.51, 8.49], [6.49, 7.41, 0.84], [6.05, 8.06, 6.52], [2.93, 2.55, 4.34], [1.41, 3.79, 2.51], [7.45, 5.58, 8.34], [0.26, 10.1, 2.71], [6.4, 3.17, 8.95], [8.84, 2.9, 8.17], [3.53, 10.37, 3.4], [0.44, 3.59, 4.81], [0.74, 6.21, 4.27], [8.41, 9.06, 5.5], [1.81, 5.2, 0.26], [4.88, 11.01, 1.14], [10.65, 4.24, 0.83], [10.38, 10.94, 5.0], [0.14, 3.84, 7.37], [1.57, 8.82, 8.54], [1.6, 0.97, 9.37], [5.9, 2.27, 0.62], [7.38, 0.78, 8.72], [9.86, 4.75, 3.2], [10.87, 2.77, 9.63], [1.87, 7.09, 1.97], [8.56, 5.82, 1.1], [5.77, 6.5, 3.19], [4.16, 6.15, 1.04], [8.92, 9.97, 3.1], [3.71, 1.89, 1.99]], "Si": [[10.17, 9.11, 2.52], [8.84, 10.39, 4.68], [8.39, 10.68, 8.67], [7.38, 6.31, 0.12], [4.48, 8.22, 6.91], [8.8, 6.5, 8.73], [2.9, 8.72, 9.47], [10.19, 3.71, 8.49], [0.43, 11.08, 3.99], [4.79, 10.0, 2.4], [10.85, 4.91, 4.43], [1.02, 3.98, 0.96], [3.2, 0.41, 9.46], [4.18, 5.29, 6.86], [4.32, 2.4, 3.42], [2.65, 6.54, 0.62], [5.24, 7.11, 1.83], [1.44, 2.79, 3.78], [10.81, 7.27, 5.11], [2.17, 6.79, 3.53], [7.74, 2.28, 9.2], [9.32, 4.53, 1.69], [2.9, 9.62, 4.65], [7.57, 8.55, 6.79], [1.58, 4.53, 7.85], [6.25, 4.8, 9.05], [7.48, 2.16, 0.99], [4.59, 1.33, 0.75], [1.2, 2.46, 9.88]], "Sr": [[0.67, 10.86, 7.37], [5.7, 0.57, 6.68]]}}, "density": {"method": "The volume that VASP's r²SCAN+rVV10 gave after the learned potential's quench.", "known_error": "It was 4% from the measured density (root mean square) in 45 oxide glasses and dense films.", "g_per_cm3": 2.53}, "thermal_conductivity": {"method": "Calculated by the harmonic theory of Allen and Feldman, in r²SCAN+rVV10 without spin, by our plane-wave PAW DFT code. That relaxed the cell's atoms again at its volume, to 0.003 eV/Å, and found its force constants by perturbation theory, at 500 eV and Γ. They were interpolated to 4×4×4 wavevectors, with the long-ranged forces of the Born charges. A mode's diffusivity sums its couplings to the others by the heat flux, and we gave that sum's delta function a Gaussian's standard deviation of 1.5 meV, which is four spacings of the lower half of the modes. The modes have Bose–Einstein statistics, and the structure is frozen at every temperature. Anharmonicity, the long free paths of sound waves, any electrons' heat and a film's interfaces are left out.", "known_error": "It usually reads low, and it failed its check on films. For about 55 bulk oxide glasses at room temperature, it gave a median 0.8 of the measured value, and 0.65 to 1.1 for eight in ten. About a quarter of those were measured as diffusivities, which we multiplied by our own heat capacities. For 19 oxide and nitride films the median was 0.8 too, but that range was 0.5 to 1.6, and it predicted the changes between one laboratory's films no better than assuming none. In–Zn and In–Ga–Zn oxides read 0.45 to 0.75, and no oxide of Hf or Zr could be checked. Other temperatures are nearly unchecked, and the cold values can be much lower still, as Si₃N₄'s was at 100 K.", "at_300_k_w_per_m_k": 0.94, "along_x_y_and_z_at_300_k_w_per_m_k": [0.924, 1.05, 0.849], "by_temperature_w_per_m_k": {"100 K": 0.454, "150 K": 0.639, "200 K": 0.77, "250 K": 0.866, "300 K": 0.94, "400 K": 1.04, "500 K": 1.11, "600 K": 1.15}}, "dielectric_response": {"method": "Perturbation theory in r²SCAN+rVV10 by our DFT code, on a shifted 2×2×2 mesh, with the ions' part from the harmonic modes at Γ. One soft mode can dominate that part in a cell.", "known_error": "These weren't themselves checked against measurements. In 356 oxide cells both constants were a median 2% above those of a method in VASP, whose static constant erred by about 25% against measured oxides. That one was 1.6 to 1.8 times too high for five of nine films with much La or Zr, and only 0.4 to 0.6 of the four highest measured constants, those of Nb₂O₅, SrTa₂O₆, LaLuO₃ and a bismuth borate.", "electronic_dielectric_constant": 2.3, "static_dielectric_constant": 4.87, "mean_born_charges_e": {"Al": 2.66, "O": -1.64, "Si": 3.19, "Sr": 2.47}}, "run_times": ["r²SCAN+rVV10 relaxation, perturbation theory with a field and Allen–Feldman sums in our DFT code (101 atoms): 388 s on 16 vCPUs (AMD EPYC)."]}